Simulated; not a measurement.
{"formula": "InAsS3", "space_group": "Cmc2_1", "property": "point defect", "of": {"defect": "Se on As's site"}, "method": {"name": "DD-RSH-CAM supercell at one k-point, with the atoms held where r²SCAN+rVV10 left them after a search in PBEsol, and corrected for its size", "program": "VASP 6.6.1, with our DFT code for the band gap and the permittivities, and pydefect 0.10.1 for the correction", "known_error": "Seventeen donors' levels were 0.19 eV from measured ones on average, but the six deeper than 0.1 eV were 0.4 off and the worst 1.7."}, "notes": ["Charges from +1 to −1 were calculated, in a supercell of 50 atoms whose images lie 9.7 Å apart. There, at one mean-value k-point, away from Γ, VASP relaxed eleven defect structures with PBEsol, and then, with r²SCAN+rVV10, the best at each charge that the defect held. A relaxation stops, often at its first step in the second functional, once it is predicted to gain under 4 meV more in the first or 8 meV in the second, and that gain is counted. One that runs out of steps may have up to 50 meV left. The size correction (after Kumagai and Oba) uses a static permittivity of 8 to 96 by axis.", "Only the nearest neighbours are listed, so longer bonds may be left out.", "The remaining notes are on the crystal's structure and ground state.", "The gap in r²SCAN+rVV10 is typically 20 to 30% too narrow, by our tests."], "structure": {"cell": {"a": 3.692, "b": 18.704, "c": 6.313}, "sites": [["In", "4a", 0, 0.164, 0], ["As", "4a", 0, 0.3546, 0.001], ["S", "4a", 0, 0.0803, 0.3419], ["S", "4a", 0, 0.2505, 0.6501], ["S", "4a", 0, 0.4137, 0.3225]], "relaxed_in": "r²SCAN+rVV10", "starting_structure": "a calculated one from the Alexandria database"}, "values": {"host_band_gap_eV": 1.55, "stable_charges": [1, -1], "further_charges_may_be_stable": true, "transition_levels": [{"charges": "+1/-1", "above_valence_band_eV": 0.68, "below_conduction_band_eV": 0.87}]}, "ground_state": {"method": "r²SCAN+rVV10", "program": "our DFT code", "energy_above_hull_meV_per_atom": 40, "magnetic_order": "none"}, "notes_on_the_results": {"notes": ["VASP then ran DD-RSH-CAM on three of the defect's structures and on the perfect cell, with the atoms held. Those are the states that were stable in r²SCAN or might become so, and the hybrid hasn't tested any other charge. The valence-band top is the perfect cell's highest level, moved by r²SCAN's step from its k-point to the true top, and the gap of 1.5 eV is DD-RSH-CAM's by our DFT code. DD-RSH-CAM's share of exact exchange falls from 100% at short range to 11% at long range, which is the inverse of the crystal's electronic permittivity, and is half way between at 0.4 Å.", "As the Fermi level rises through the gap, the defect's charge goes from +1 to −1. (+1/−1) lies 0.68 eV above the valence-band top and 0.87 eV below the conduction-band bottom. It takes more than one electron at once, but there the charge 0 lies 0.06 eV higher, so near that a negative U isn't shown.", "Counting from the valence-band top, the study from r²SCAN+rVV10's energies, in HSE06's gap of 1.5 eV, has (+1/−1) at 0.66 eV. That puts (+1/−1) 0.84 eV below HSE06's conduction-band bottom.", "At a charge of +1, it has 3 S at 2.27 to 2.43 Å, where As had 3 S at 2.31 to 2.43 Å. At a charge of −1, it has 2 S at 2.23 Å, where As had 3 S at 2.31 to 2.43 Å (of which 1 S is now 2.97 Å away), and lies 0.8 Å off the site."]}, "run_times": {"this_property": ["Our DFT code, r²SCAN DFPT permittivity and Born charges with their ground state (10 atoms, 60 k-points, further k-points of its own for the field's response): 28 s on 16 vCPUs (AMD EPYC).", "Our DFT code, RPA@r²SCAN dielectric matrix at one q-point with its ground state (10 atoms, 6 k-points, 909 empty bands, 150 eV screening cutoff): 31 s on 16 vCPUs (AMD EPYC).", "Our DFT code, DD-RSH-CAM single point (10 atoms, 100 k-points): 1.7 min on 16 vCPUs (Intel Xeon).", "Our DFT code, DD-RSH-CAM's screened stand-in single point with band energies (10 atoms, 100 k-points, bands at 2 k-points): 2.3 min on 16 vCPUs (Intel Xeon).", "Our DFT code, r²SCAN single point, 2 runs (10 atoms): 10 s (40 k-points) and 15 s (200 k-points) on 4 vCPUs (AMD EPYC).", "Our DFT code, r²SCAN single point with band energies, 3 runs (10 atoms, 40 k-points): from 10 s (bands at 8 k-points) to 21 s (bands at 63 k-points) on 4 vCPUs (AMD EPYC), summing to 45 s.", "Our DFT code, HSE06 single point with band energies (10 atoms, 100 k-points, bands at 2 k-points): 2.2 min on 16 vCPUs (Intel Xeon).", "Our DFT code, r²SCAN single point with band energies (10 atoms, 135 k-points, bands at 4 k-points): 17 s on 4 vCPUs (Intel Xeon).", "Our DFT code, r²SCAN DFPT Γ-point phonons, permittivity and Born charges with their ground state (10 atoms, 60 k-points, 240-point k-mesh for the density and further k-points of its own for the field's response): 67 s on 16 vCPUs (Intel Xeon).", "pydefect, finite-size charge corrections, 12 runs: 2 to 3 s each on 4 vCPUs (Intel Xeon), summing to 28 s.", "Its runs, timed or not, include those on the perfect crystal, and the semilocal search for the defect's structures."]}}